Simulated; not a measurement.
{"formula": "CeZnAsN", "space_group": "R-3m", "property": "spin–orbit splittings at the band edges", "method": {"name": "r²SCAN with spin–orbit coupling", "program": "dft", "known_error": "In our tests on 11 semiconductors with no atom heavier than tellurium, r²SCAN's split-off energies were typically 5% under the measured ones (in Carrier and Wei, arXiv:cond-mat/0403409), while its gaps are usually too narrow, and its spin splittings have had only one test against measurement (Sakano et al., arXiv:1205.3005)."}, "notes": ["The bands, and so the gap, were made self-consistent with spin–orbit coupling, with no atom moved.", "The crystal has an inversion, which with time reversal keeps every level twofold, so no band's spins are split.", "Coordinates of k are in the reciprocal axes of the conventional cell."], "caution": "The crystal's structure or ground state is in some doubt; see the notes after the results.", "values": {"r²SCAN_gap_without_the_coupling_eV": 0.39, "r²SCAN_gap_with_the_coupling_eV": 0.35, "valence_top_at": "zone-boundary point k = (0, 0, 1.5)", "conduction_bottom_at": "Γ", "valence_spin_splitting_meV": 0, "valence_spin_splitting_coefficient_α_eV_Å": 0, "conduction_spin_splitting_meV": 0, "conduction_spin_splitting_coefficient_α_eV_Å": 0}, "structure": {"cell": {"a": 4.004, "c": 31.461}, "sites": [["Ce", "6c", 0, 0, 0.1227], ["Zn", "6c", 0, 0, 0.3045], ["As", "6c", 0, 0, 0.3878], ["N", "6c", 0, 0, 0.1939]], "relaxed_in": "r²SCAN", "starting_structure": "a calculated one, made by putting other elements into a structure from the Materials Project or the Crystallography Open Database and relaxing it with the learned potential PET-OMat"}, "ground_state": {"method": "r²SCAN", "program": "dft", "energy_above_hull_meV_per_atom": 0, "magnetic_order": "none"}, "notes_on_the_results": {"notes": ["Without the coupling, neither edge is a threefold level that lies clear of the other bands, so no split-off energy is given.", "The remaining notes are on the crystal's structure and ground state.", "In r²SCAN, a gap as narrow as this crystal's is often half the real one, or less."]}, "run_times": {"this_property": ["r²SCAN+SOC single point with band energies (8 atoms, 98 k-points, with a search for the band edges over many further k-points): 10 s on 16 vCPUs (Intel Xeon)."]}}